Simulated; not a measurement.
{"formula": "Rb2NaHgF6", "space_group": "I4/m", "property": "effective masses", "method": {"name": "r²SCAN without spin–orbit coupling or phonons, as the bare bands' conductivity masses, averaged over each edge's carriers at 300 K", "program": "The DFT code and BoltzTraP2 26.3.1"}, "notes": ["A carrier's mass is the harmonic mean over directions.", "The distance to the next band is the least at one k-point, among the states within 0.1 eV of the edge.", "A density-of-states mass is that of one band with both spins which would hold as many carriers.", "Spin–orbit coupling on its heavy atoms can change the masses markedly.", "The moments are held in their order, which a real crystal may have lost at 300 K. Another order, even of nearly the same energy, can halve or double a heavy mass.", "Coordinates of k are in the reciprocal axes of the conventional cell.", "The remaining notes are on the crystal's structure and ground state.", "r²SCAN can choose the wrong magnetic order, or give one to a crystal that really has none."], "caution": "Some of these results are doubtful; see the notes after them.", "structure": {"cell": {"a": 6.069, "c": 9.163}, "sites": [["Rb", "4d", 0, 0.5, 0.25], ["Na", "2a", 0, 0, 0], ["Hg", "2b", 0, 0, 0.5], ["F", "4e", 0, 0, 0.2438], ["F", "8h", 0.2249, 0.2935, 0]], "relaxed_in": "r²SCAN", "starting_structure": "a calculated one from the Open Quantum Materials Database"}, "values": {"electron_mass_mₑ": 3.4, "electron_masses_by_direction_mₑ": {"in the ab plane": 3.1, "along c": 4.2}, "electron_density_of_states_mass_mₑ": 2.5, "effective_density_of_conduction_states_at_300_K_per_cm3": 1e+20, "conduction_bottom_at": "zone-boundary point k = (0.5, 0.5, 0.5)", "distance_to_the_next_conduction_band_of_its_spin_eV": "over 5", "distance_to_the_conduction_bottom_of_the_other_spin_eV": 4.01, "hole_mass_mₑ": 6.4, "hole_masses_by_direction_mₑ": {"in the ab plane": 9.7, "along c": 3.8}, "hole_density_of_states_mass_mₑ": 5.2, "effective_density_of_valence_states_at_300_K_per_cm3": 2.9e+20, "valence_top_at": "Γ", "distance_to_the_next_valence_band_of_its_spin_eV": 0.8, "distance_to_the_valence_top_of_the_other_spin_eV": 0.22}, "ground_state": {"method": "r²SCAN", "program": "dft", "energy_above_hull_meV_per_atom": 0, "magnetic_order": "ferromagnetic", "kind_of_order_is_decided_in_this_method": false}, "notes_on_the_results": {"notes": ["Electrons, whose edge lies at the zone-boundary point k = (0.5, 0.5, 0.5): 3.09 mₑ in the ab plane and 4.16 along c, with a harmonic mean of 3.38. Their density-of-states mass, that of one band with both spins which would hold as many carriers as all their valleys do, is 2.53 mₑ. At the edge's own wavevector, the next band of its spin lies 5.54 eV higher. Among the states within 0.1 eV of the edge, that vertical distance falls to about 5.20 eV. The other spin's edge lies about 4.01 eV higher.", "The gap of these bands, 0.25 eV, is well under HSE06's, 1.40, so their edges may be other states than the real ones, or have other shapes.", "The remaining notes are on the crystal's structure and ground state.", "The magnetic order is undecided, since the lowest states are too close to rank with confidence.", "The gap depends on the order: in r²SCAN and on the same k-points, another state, with opposed spins and no net moment, has a gap that is 0.18 eV wider.", "In r²SCAN, a gap as narrow as this crystal's is often half the real one, or less."], "on_the_method": {"known_error": "We have no test on magnets or on bands as narrow as its electrons' and holes', whose masses depend strongly on the functional, and whose real carriers often hop as small polarons."}}, "run_times": {"this_property": ["r²SCAN single point with band energies, 5 runs (10 atoms, 6×6×6 k-mesh, spin-polarised): from 7 s (bands at 292 k-points) to 27 s (bands at 320 k-points) on 16 vCPUs, summing to 75 s.", "BoltzTraP2, band interpolation and Boltzmann transport (10 atoms, 3 bands, 410 irreducible k-points): 7 s on 4 vCPUs (Intel Xeon).", "Together these used 20 vCPU-minutes."]}}